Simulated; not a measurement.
{"formula": "TlPbVBr6", "space_group": "P312", "property": "magnetic ordering temperature, exchange couplings and magnons", "method": {"name": "r²SCAN+U+rVV10 (U = 1 eV on V) fit to collinear orders' energies, with a classical Monte Carlo", "program": "The DFT code and UppASD 6.0.2", "known_error": "On oxides and fluorides with a U it was mostly too low, and came within a quarter of the measured ordering temperature for 7 of 9 in our first test but only 1 of 11 in a second, where it gave 0.1 to 2 times the measured one, and it was far too high for a ferromagnetic iodide."}, "notes": ["These values belong to the calculated collinear order, which may well not be the real one, and another order would have others.", "The couplings are from the energies of collinear orders, with the relaxed crystal held. 10 runs were made, in cells of up to 36 atoms. The k-meshes have 9 to 32 points.", "The Curie–Weiss temperature is much rougher than an ordering temperature, and can have the wrong sign where couplings compete.", "A coupling's neighbours are the number of such pairs that an atom of its first site has, on average.", "With the same couplings, quantum spins S would have mean-field and Curie–Weiss temperatures (S + 1)/S times as large as these classical ones.", "With a U the couplings and magnons may still be too strong. Classical spins order too low, which can hide that in the temperature.", "The values leave out spin–orbit coupling.", "The remaining notes are on the crystal's structure and ground state.", "In our tests on five chlorides and bromides, the gap in r²SCAN with a U was up to 1.5 eV too narrow.", "r²SCAN+U+rVV10 can choose the wrong magnetic order, or give one to a crystal that really has none."], "caution": "Some of these results are doubtful; see the notes after them.", "values": {"curie_temperature_K": 4.7, "mean_field_temperature_K": 9.8, "curie_weiss_temperature_K": 9.8, "model_keeps_the_order": true, "magnon_bandwidth_meV": 3.8, "mean_spins_with_what_they_induce_μB": {"V": 2.0}, "chief_couplings": [{"pair": "V–V", "distance_Å": 7.32, "neighbours": 6, "J_meV": 0.42}]}, "structure": {"cell": {"a": 7.319, "c": 6.652}, "sites": [["Tl", "1a", 0, 0, 0], ["Pb", "1d", "1/3", "2/3", 0.5], ["V", "1f", "2/3", "1/3", 0.5], ["Br", "6l", 0.3883, 0.0457, 0.7268]], "relaxed_in": "r²SCAN+U+rVV10 (U = 1 eV on V)", "starting_structure": "a calculated one from the Alexandria database"}, "ground_state": {"method": "r²SCAN+U+rVV10", "program": "dft", "energy_above_hull_meV_per_atom": 63, "magnetic_order": "ferromagnetic", "kind_of_order_is_decided_in_this_method": false}, "notes_on_the_results": {"notes": ["They are fitted to E = −Σ J e·e over pairs of unit vectors, so a positive J favours parallel spins. There are 2 couplings, out to 7.3 Å, which take in those of longer bonds. Of the couplings, 1 is too small to tell from none, and taken as none. The fit misses the energies by 0.08 meV per spin, where those energies span 1.8 meV per spin. So large a misfit could hide weak couplings that matter, so the results are rough.", "All of one atom's couplings add up to: V +2.55 meV.", "In the model this order is stable against every small turn, so no spiral, canting or other order lies lower.", "In one direction its order has next to no stiffness, since its layers or chains are hardly coupled or since couplings cancel, and a lone layer or chain of such spins never quite orders. So the Monte Carlo's figure is only an estimate: the temperature at which the order spreads across the finite sample that was simulated, or across one of its layers. Whether and where the real crystal orders would depend on its anisotropy and on quantum fluctuations, which are left out.", "The magnons are from linear spin-wave theory without anisotropy, and some spins twist almost freely, at least in one direction, so no stiffness is given for the long waves.", "The remaining notes are on the crystal's structure and ground state.", "The magnetic order is undecided, since the lowest states are too close to rank with confidence.", "The gap depends on the order: in r²SCAN+U+rVV10 and on the same k-points, another state, with opposed spins and no net moment, has a gap that is 0.13 eV wider."]}, "run_times": {"this_property": ["r²SCAN+U+rVV10 single point, 10 runs (spin-polarised): from 8 s (18 atoms, 32 k-points) to 38 s (36 atoms, 9 k-points) on 16 vCPUs (Intel Xeon), summing to 3.7 min.", "UppASD, classical Heisenberg Monte Carlo temperature scan with the model's ground state and spin waves (1 spin and 3 couplings per cell, supercells of some thousands of spins): 23 s on 16 vCPUs (AMD EPYC).", "Together these used 65 vCPU-minutes."]}}